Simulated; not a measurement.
{"formula": "Lu2MnS4", "space_group": "Fd-3m", "property": "dielectric response", "method": {"name": "r²SCAN finite displacements for the vibrations and the Born charges, by forces and Berry phases, and HSE06 perturbation theory for the electronic permittivity, at 0 K, in its magnetic order and averaged over that order's domains", "program": "dft", "known_error": "In our tests of this method on magnetic insulators in which HSE06 gave a value, most of them with a U, the electronic permittivity was typically 5% from the measured one (12 crystals, whose mean errors reached 10%), and the static one typically 7% (15, many measured at room temperature, whose mean errors reached 21%)."}, "notes": ["The indices and the reflectance, at normal incidence, hold well below the gap and above the vibrations, and the polarisability is by Clausius and Mossotti's relation.", "Tensors have x along a and y in the plane of a and b, and a Born tensor is that of the atom at its site's listed position, with a row for each direction of the field.", "The listed frequencies are harmonic, at Γ and transverse, with each degenerate set given once. Stability away from Γ wasn't calculated.", "The remaining notes are on the crystal's structure and ground state.", "r²SCAN can choose the wrong magnetic order, or give one to a crystal that really has none."], "caution": "Some of these results are doubtful; see the notes after them.", "structure": {"origin_choice": 2, "cell": {"a": 10.899}, "sites": [["Lu", "16c", 0, 0, 0], ["Mn", "8b", 0.375, 0.375, 0.375], ["S", "32e", 0.2453, 0.2453, 0.2453]], "relaxed_in": "r²SCAN", "starting_structure": "a measured one from the Crystallography Open Database"}, "values": {"static_permittivity": 12.1, "electronic_permittivity": 5.3, "ionic_permittivity": 6.83, "refractive_index": 2.3, "principal_refractive_indices": [2.301, 2.301, 2.301], "birefringence": 0.0, "reflectance_below_the_gap": 0.155, "electronic_polarisability_Å3_per_formula_unit": 22.7, "static_permittivity_tensor": [[12.1, 0, 0], [0, 12.1, 0], [0, 0, 12.1]], "electronic_permittivity_tensor": [[5.3, 0, 0], [0, 5.3, 0], [0, 0, 5.3]], "born_charges_e": [{"site": "Lu", "mean": 3.63, "tensor": [[3.63, 0.4, 0.4], [0.4, 3.63, 0.4], [0.4, 0.4, 3.63]]}, {"site": "Mn", "mean": 2.4}, {"site": "S", "mean": -2.41, "tensor": [[-2.41, -0.21, -0.21], [-0.21, -2.41, -0.21], [-0.21, -0.21, -2.41]]}], "infrared_active_frequencies_cm-1": [90, 179, 190, 283], "permittivity_that_each_adds": [0.0, 0.38, 5.12, 1.32], "other_optical_frequencies_cm-1": [52, 86, 139, 164, 210, 211, 214, 249, 260, 303, 322, 343], "highest_polar_longitudinal_frequency_cm-1": 342}, "ground_state": {"method": "r²SCAN", "program": "dft", "energy_above_hull_meV_per_atom": 0, "magnetic_order": "antiferromagnetic"}, "notes_on_the_results": {"notes": ["Those differ slightly, which adds to the error of any difference between the runs, and can by itself fail a check.", "Perturbation theory here doesn't take r²SCAN with spin, so the electronic permittivity is HSE06's, on the same structure. The field's k-mesh was a little too coarse. So HSE06's response is corrected by half of the change that PBEsol+U shows from that mesh to a converged one, since HSE06's electronic permittivity changed by about that share in our tests. Uncorrected, the mean electronic permittivity is 5.18.", "Of the 6.83 that the ions add to the mean permittivity, 5.12 comes from the vibration at 190 cm⁻¹ (kinetic energy 78% S and 22% Lu) and 1.32 from that at 283 cm⁻¹ (85% S). The lowest vibration that adds 0.1 or more is at 179 cm⁻¹ (56% Mn and 43% Lu), and adds 0.38. The polar vibrations' mean frequency, weighted by what each adds and taken over inverse squares, is 200 cm⁻¹.", "The lowest optical vibration's kinetic energy is 88% Lu and 12% S, and the highest one's 100% S.", "The structure's symmetry forbids piezoelectricity.", "For comparison, the crystal was relaxed again and calculated wholly in PBEsol, with a U of 3.9 eV on Mn. Its volume there is 1.4% smaller. Its gap on the k-mesh is then 1.55 eV. That gives a mean electronic permittivity of 6.27 and a static one of 13.5, with the lowest vibration at 46 cm⁻¹. That relaxation, and any run in PBEsol with phonons or Berry phases, count in this record's times, but not in its values.", "The remaining notes are on the crystal's structure and ground state.", "Without a U, the gap in r²SCAN of a compound with moments on an open d shell can be several times too narrow."]}, "run_times": {"this_property": ["r²SCAN finite-difference Γ-point phonons with their ground state (28 atoms, 36 k-points, spin-polarised): 7.2 min on 16 vCPUs (AMD EPYC).", "r²SCAN single point with Berry-phase polarisation, 16 runs (28 atoms, 48 k-points, spin-polarised): 21 s to 2.6 min each on 16 vCPUs, summing to 15 min.", "HSE06 single point (28 atoms, 8 k-points, spin-polarised): 48 s on 16 vCPUs (AMD EPYC).", "HSE06 DFPT permittivity and Born charges with their ground state (28 atoms, 8 k-points, spin-polarised): 41 min on 32 vCPUs (AMD EPYC).", "PBEsol+U single point (28 atoms, 3×3×3 k-mesh, spin-polarised): 25 s on 4 vCPUs (AMD EPYC).", "PBEsol+U single point, 2 runs (28 atoms, 64 k-points, spin-polarised): 16 to 18 s each on 16 vCPUs (AMD EPYC).", "PBEsol+U single point with band energies, 4 runs (28 atoms, 64 k-points, spin-polarised): from 16 s (bands at 4 k-points) to 46 s (bands at 42 k-points) on 16 vCPUs (AMD EPYC), summing to 2.0 min.", "PBEsol+U DFPT permittivity and Born charges with their ground state (28 atoms, 8 k-points, spin-polarised): 5.4 min on 16 vCPUs (AMD EPYC).", "PBEsol+U DFPT permittivity and Born charges with their ground state (28 atoms, 36 k-points, further k-points of its own for the field's response, spin-polarised): 3.5 min on 16 vCPUs (AMD EPYC).", "PBEsol+U relaxation (28 atoms, 3×3×3 k-mesh, spin-polarised, 5 steps): 19 s on 16 vCPUs (AMD EPYC).", "PBEsol+U DFPT Γ-point phonons, permittivity and Born charges with their ground state (28 atoms, 36 k-points, further k-points of its own for the field's response, spin-polarised): 9.7 min on 16 vCPUs (AMD EPYC).", "Together these used 34 vCPU-hours."]}}